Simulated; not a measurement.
{"formula": "Ba3Pb2MgO6", "space_group": "P-3m1", "property": "band gap", "method": {"name": "HSE06, without phonons or spin–orbit coupling, but for the values that name the coupling", "program": "dft", "known_error": "In our tests on 150 semiconductors to which it gave 1 to 4 eV, HSE06 missed the measured gap by 0.3 eV on average, and was up to about 1 eV too narrow in ionic ones."}, "notes": ["The change that spin–orbit coupling makes to the gap is from HSE06 made self-consistent with it."], "structure": {"cell": {"a": 6.021, "c": 6.961}, "sites": [["Ba", "1a", 0, 0, 0], ["Ba", "2d", "1/3", "2/3", 0.3826], ["Pb", "2d", "1/3", "2/3", 0.8596], ["Mg", "1b", 0, 0, 0.5], ["O", "6i", 0.1642, 0.8358, 0.6852]], "relaxed_in": "r²SCAN", "starting_structure": "a calculated one from the Alexandria database"}, "values": {"band_gap_eV": 2.89, "gap_type": "indirect", "valence_top_at": "Γ", "conduction_bottom_at": "K", "least_direct_gap_eV": 3.26, "least_direct_gap_at": "A", "band_gap_with_spin_orbit_eV": 2.87, "least_direct_gap_with_spin_orbit_eV": 3.11}, "ground_state": {"method": "r²SCAN", "program": "dft", "energy_above_hull_meV_per_atom": 57, "band_gap_eV": 2.4, "band_gap_with_spin_orbit_eV": 2.35, "magnetic_order": "none"}, "run_times": {"this_property": ["HSE06 single point with band energies (12 atoms, 4×4×4 k-mesh, bands at 2 k-points): 53 s on 16 vCPUs (Intel Xeon).", "HSE06 single point (12 atoms, 18 k-points): 4 s on 16 vCPUs (AMD EPYC).", "HSE06+SOC single point (12 atoms, 18 k-points): 49 s on 16 vCPUs (Intel Xeon).", "Together these used 28 vCPU-minutes."]}}